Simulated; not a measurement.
{"formula": "K3NaPb2O6", "space_group": "C2/m", "property": "spin–orbit splittings at the band edges", "method": {"name": "r²SCAN with spin–orbit coupling", "program": "dft", "known_error": "In our tests on 11 semiconductors with no atom heavier than tellurium, r²SCAN's split-off energies were typically 5% under the measured ones (in Carrier and Wei, arXiv:cond-mat/0403409), while its gaps are usually too narrow, and its spin splittings have had only one test against measurement (Sakano et al., arXiv:1205.3005)."}, "notes": ["The bands, and so the gap, were made self-consistent with spin–orbit coupling, with no atom moved.", "The crystal has an inversion, which with time reversal keeps every level twofold, so no band's spins are split.", "Coordinates of k are in the reciprocal axes of the conventional cell.", "The remaining notes are on the crystal's structure and ground state.", "The gap in r²SCAN is typically 20 to 30% too narrow, by our tests."], "structure": {"cell": {"a": 5.878, "b": 10.183, "c": 6.449, "beta": 107.65}, "sites": [["K", "2a", 0, 0, 0], ["K", "4g", 0, 0.3437, 0], ["Na", "2d", 0, 0.5, 0.5], ["Pb", "4h", 0, 0.1672, 0.5], ["O", "4i", 0.2033, 0, 0.6916], ["O", "8j", 0.2474, 0.3182, 0.6961]], "relaxed_in": "r²SCAN", "starting_structure": "a calculated one from the Open Quantum Materials Database"}, "values": {"r²SCAN_gap_without_the_coupling_eV": 1.9, "r²SCAN_gap_with_the_coupling_eV": 1.91, "valence_top_at": "near k = (0.29, 0.96, −0.08)", "conduction_bottom_at": "Γ", "valence_spin_splitting_meV": 0, "valence_spin_splitting_coefficient_α_eV_Å": 0, "conduction_spin_splitting_meV": 0, "conduction_spin_splitting_coefficient_α_eV_Å": 0}, "ground_state": {"method": "r²SCAN", "program": "dft", "energy_above_hull_meV_per_atom": 0, "magnetic_order": "none"}, "notes_on_the_results": {"notes": ["Without the coupling, neither edge is a threefold level that lies clear of the other bands, so no split-off energy is given."]}, "run_times": {"this_property": ["r²SCAN+SOC single point with band energies (12 atoms, 60 k-points, with a search for the band edges over many further k-points): 13 s on 16 vCPUs (Intel Xeon)."]}}